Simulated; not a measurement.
{"formula": "KMgGaF6", "space_group": "Imma", "property": "refractive index and optical absorption", "method": {"name": "r²SCAN by independent particles, moved to HSE06's gap, without excitons, local fields, phonons or spin–orbit coupling", "program": "dft", "known_error": "In our tests on 54 crystals with direct gaps over 1.2 eV, it missed the refractive index measured below the gap by 3% on average, while Abbe numbers were about a quarter too high, and absorption near the edge was often only half the measured."}, "notes": ["The onsets rest on HSE06's gap, which is too narrow in such halides, and leave out excitons, which lower a real edge and so take back part of that error. In our tests on five, that gap lay from 1.5 eV under the measured edge of absorption to 0.3 above it.", "The remaining notes are on the crystal's structure and ground state.", "The gap of a halide in r²SCAN is typically 25 to 35% too narrow, by our tests."], "structure": {"cell": {"a": 7.093, "b": 7.223, "c": 10.174}, "sites": [["K", "4e", 0, 0.25, 0.591], ["Mg", "4c", 0.25, 0.25, 0.25], ["Ga", "4a", 0, 0, 0], ["F", "4e", 0, 0.25, 0.3251], ["F", "4e", 0, 0.25, 0.9357], ["F", "16j", 0.1906, 0.051, 0.1214]], "relaxed_in": "r²SCAN", "starting_structure": "a calculated one from the Alexandria database"}, "values": {"refractive_index_at_long_wavelengths": 1.37, "electronic_permittivity": 1.88, "refractive_index_at_589_nm": 1.38, "refractive_index_at_589_nm_by_polarisation": {"along a": 1.38, "along b": 1.37, "along c": 1.38}, "birefringence_at_long_wavelengths": 0.003, "birefringence_at_589_nm": 0.004, "abbe_number": 110, "onset_of_direct_absorption_at_1_per_μm_eV": 8.34, "onset_above_band_gap_eV": 0.43, "onset_of_direct_absorption_at_10_per_μm_eV": 9.18, "direct_absorption_at_589_nm_per_μm": 0, "efficiency_of_an_ideal_solar_cell_0.5_μm_thick_by_direct_absorption_percent": 0.0}, "ground_state": {"method": "r²SCAN", "program": "dft", "energy_above_hull_meV_per_atom": 19, "magnetic_order": "none"}, "notes_on_the_results": {"notes": ["Every transition is moved up by 1.37 eV, which makes the least direct gap 8.05 eV, as in HSE06. The band gap in HSE06 is 7.91 eV, and without phonons nothing is absorbed between the two.", "The transition across r²SCAN's least direct gap, at Γ, is forbidden or nearly so: its Kane energy 2|p|²/m is under 0.01 eV. The first transition at that point whose mean Kane energy is 1 eV or more lies 0.39 eV higher.", "Some polarisation reaches 1 per μm at 8.22 eV, and at 8.45 eV all of them do, a spread of 0.22 eV. By axis, it is first reached at 8.45 eV along a, 8.22 eV along b and 8.41 eV along c.", "Up to 15 eV, the mean ε₂, smoothed by 0.1 eV, has peaks of 0.74 at 10.3 eV and 1.1 at 13.8 eV."]}, "run_times": {"this_property": ["HSE06 single point with band energies (18 atoms, 3×3×3 k-mesh, bands at 6 k-points): 33 s on 16 vCPUs (Intel Xeon).", "r²SCAN single point with independent-particle optics (18 atoms, 72 k-points, 36-point k-mesh for the optics, 138 bands, k·p interpolation between the k-points): 75 s on 4 vCPUs (Intel Xeon).", "r²SCAN single point with independent-particle optics (18 atoms, 72 k-points, 1 k-point for the optics, 42 empty bands): 19 s on 4 vCPUs (Intel Xeon).", "Together these used 15 vCPU-minutes."]}}